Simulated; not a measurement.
{"formula": "Cs3RbOCl2", "space_group": "Immm", "property": "Bader charges", "method": {"name": "r²SCAN+rVV10, with Bader's analysis of the density", "program": "our DFT code", "known_error": "In our tests on over 100 crystals, our DFT code's and VASP's mean charges of an element differed by 0.01 e in the median, and by about 0.3 e at most, in perchlorates, where our DFT code's match a calculation with all the electrons."}, "notes": ["A Bader charge is not an oxidation state: in a salt it's usually smaller, and in an alloy it also counts how the atoms share the space.", "Our own script averages the atoms' charges, and gives any maximum of the density on a bond between two like atoms of a non-metal or metalloid to those atoms."], "caution": "The crystal's structure or ground state is in some doubt; see the notes after the results.", "structure": {"cell": {"a": 5.406, "b": 5.592, "c": 17.289}, "sites": [["Cs", "2a", 0, 0, 0], ["Cs", "4j", 0.5, 0, 0.3409], ["Rb", "2c", 0.5, 0.5, 0], ["O", "2d", 0.5, 0, 0.5], ["Cl", "4j", 0.5, 0, 0.135]], "relaxed_in": "r²SCAN+rVV10", "starting_structure": "a calculated one from the Alexandria database"}, "values": {"mean_charges_e": {"Cs": 0.8, "Rb": 0.81, "O": -1.48, "Cl": -0.87}, "mean_basin_volumes_Å3": {"Cs": 39.1, "Rb": 27.4, "O": 17.8, "Cl": 41.7}}, "ground_state": {"method": "r²SCAN+rVV10", "program": "our DFT code", "energy_above_hull_meV_per_atom": 58, "magnetic_order": "none"}, "notes_on_the_results": {"notes": ["The basins leave out 6% of the cell, where the density is under 0.001 electrons per bohr³.", "The remaining notes are on the crystal's structure and ground state.", "At its size, the gap in r²SCAN+rVV10 is typically 20 to 40% too narrow, by our tests, and can be under half the real one."]}, "run_times": {"this_property": ["Our DFT code, r²SCAN+rVV10 single point with Bader charges (7 atoms, 147 k-points): 25 s on 4 vCPUs (Intel Xeon)."]}}